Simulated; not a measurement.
{"formula": "FeAu5", "space_group": "C2/m", "property": "plasma frequency and Fermi velocity", "method": {"name": "r²SCAN", "program": "The DFT code and BoltzTraP2 26.3.1", "known_error": "In our tests on 28 metals, its plasma frequencies missed the measured ones by 13% in the median and were mostly too high, most of all in the magnets Fe and FeSn, at 1.7 and 2.6 times the measured."}, "notes": ["BoltzTraP2 interpolated the bands from 11860 irreducible k-points. The sums over the Fermi surface are at 300 K, without spin–orbit coupling, averaged over magnetic domains. The plasma frequency is Drude's, unscreened. All electrons are taken to have one mean free path λ, which isn't calculated. Correlations that make electrons heavier are left out.", "These are the figures of the magnetic order that is given, and can change much with that order.", "The remaining notes are on the crystal's structure and ground state.", "r²SCAN puts the magnetic metals Cr, Fe and Co too low in energy beside many of their compounds, so one that has been made can seem unstable, most of all where that element is among its competing phases.", "A non-collinear magnetic order, of which none was calculated, may be lower.", "r²SCAN can give a metal moments that are too large, or that the real one lacks, and can choose the wrong order."], "caution": "The crystal's structure or ground state is in some doubt; see the notes after the results.", "structure": {"cell": {"a": 9.047, "b": 4.004, "c": 5.927, "beta": 108.93}, "sites": [["Fe", "2a", 0, 0, 0], ["Au", "2c", 0, 0, 0.5], ["Au", "4i", 0.341, 0, 0.6779], ["Au", "4i", 0.3307, 0, 0.161]], "relaxed_in": "r²SCAN", "starting_structure": "a calculated one from the Alexandria database"}, "values": {"plasma_frequency_eV": 4.2, "rms_fermi_velocity_1e5_m_per_s": 5.31, "resistivity_times_mean_free_path_1e-16_ohm_m2": 16.7, "lowest_plasma_frequency_eV": 3.93, "highest_plasma_frequency_eV": 4.45, "resistivity_times_mean_free_path_along_best_axis_1e-16_ohm_m2": 15.9, "resistivity_times_mean_free_path_along_worst_axis_1e-16_ohm_m2": 17.9}, "ground_state": {"method": "r²SCAN", "program": "dft", "energy_above_hull_meV_per_atom": 56, "magnetic_order": "antiferromagnetic"}, "notes_on_the_results": {"notes": ["The plasma frequency is 4.45 eV at 12° from [10−1], 4.22 along b and 3.93 at 13° from [101], with a root mean square of 4.20. On their own k-mesh, these sums have 0.41 states per eV and atom at the Fermi level.", "The resistivity times λ is 15.9 × 10⁻¹⁶ Ω m² at 14° from [10−1], 16.5 along b and 17.9 at 10° from [101], with a harmonic mean of 16.7.", "The remaining notes are on the crystal's structure and ground state.", "The crystal's relaxation moved far from the starting structure.", "In its magnetic order, a distortion strains the crystal by up to 1.0% and shifts atoms by up to 0.01 Å, which is averaged out in the structure that is given."]}, "run_times": {"this_property": ["r²SCAN single point with band energies, 53 runs (12 atoms, 480 k-points, spin-polarised): from 92 s (bands at 382 k-points) to 3.6 min (bands at 320 k-points) on 16 vCPUs, summing to 1.8 h.", "BoltzTraP2, band interpolation and Boltzmann transport, 3 runs (12 atoms, 14 bands): from 11 s (194 irreducible k-points) to 18 s (1,346 irreducible k-points) on 4 vCPUs (Intel Xeon), summing to 43 s.", "BoltzTraP2, band interpolation and Boltzmann transport, 2 runs (12 atoms, 14 bands): 52 s (4,132 irreducible k-points) and 5.9 min (11,860 irreducible k-points) on 32 vCPUs (AMD EPYC).", "Together these used 33 vCPU-hours."]}}